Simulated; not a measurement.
{"formula": "Mn4Co8Ge3Si", "space_group": "R-3m", "property": "magnetocrystalline anisotropy and orbital moments", "method": {"name": "r²SCAN with spin–orbit coupling, in the projected form, by second variation, summed by tetrahedra", "program": "dft", "known_error": "On 20 ferromagnetic metals in our tests, given their measured structures and orders, it had the measured easy direction for 16 and the anisotropy constant within a factor of two for 10, but another order can reverse its sign. r²SCAN has no unique form for spins that can tilt. On 60 random magnets with small cells, in the DFT code but with smearing, older PAW data and coarser k-meshes, the spin–orbit part in its multicollinear form, which we trust less, differed from the projected form's by a median of 21%, and had the other sign for 6. In the projected form, second variation came within 10% of self-consistent runs for 56 of the 58 of those that had both."}, "notes": ["The anisotropy is for 0 K, and includes the dipolar energy. We haven't tested the orbital moments against measurements.", "An element's sites are numbered as they come in the structure.", "The remaining notes are on the crystal's structure and ground state.", "r²SCAN puts the magnetic metals Cr, Fe and Co too low in energy beside many of their compounds, so one that has been made can seem unstable, most of all where that element is among its competing phases.", "r²SCAN can give a metal moments that are too large, or that the real one lacks, and can choose the wrong order."], "caution": "Some of these results are doubtful; see the notes after them.", "values": {"anisotropy_constant_MJ_per_m3": 0.0077, "anisotropy_energy_meV_per_magnetic_atom": 0.0007, "easy_axis": "c", "direction_is_clear_of_the_k_point_error": false, "spin_magnetisation_T": 1.29, "orbital_moments_μB": {"spins along c": {"Mn1": 0.016, "Mn2": 0.017, "Co1": 0.023, "Co2": 0.023, "Co3": 0.023, "Co4": 0.022}, "spins along a": {"Mn1": 0.016, "Mn2": 0.017, "Co1": 0.023, "Co2": 0.022, "Co3": 0.024, "Co4": 0.023}}}, "structure": {"cell": {"a": 4.001, "c": 39.226}, "sites": [["Mn", "6c", 0, 0, 0.1257], ["Mn", "6c", 0, 0, 0.3754], ["Co", "6c", 0, 0, 0.063], ["Co", "6c", 0, 0, 0.1867], ["Co", "6c", 0, 0, 0.3124], ["Co", "6c", 0, 0, 0.4388], ["Ge", "3a", 0, 0, 0], ["Ge", "6c", 0, 0, 0.2496], ["Si", "3b", 0, 0, 0.5]], "relaxed_in": "r²SCAN", "starting_structure": "a guess, made by putting other elements into another crystal's structure, and relaxing or resizing it with learned potentials"}, "ground_state": {"method": "r²SCAN", "program": "dft", "energy_above_hull_meV_per_atom": 1, "magnetic_order": "ferromagnetic"}, "notes_on_the_results": {"notes": ["Spin–orbit coupling is added to the collinear state by second variation. In r²SCAN the spin moments within atomic spheres are Mn1 3.10, Mn2 3.18, Co1 1.05, Co2 1.06, Co3 1.05, Co4 1.05, Ge1 −0.04, Ge2 −0.04, Si −0.07 μB. The magnetic atoms are taken to be those of Mn1, Mn2, Co1, Co2, Co3 and Co4.", "The easy axis comes out as c. Spins at right angles to it, along a, cost 0.0007 meV per magnetic atom more, so K = 0.0077 MJ/m³, to within about 0.0079 from the k-points and how they are summed. K is too near its error, so which direction is easier isn't settled.", "In meV per magnetic atom, the energy along a less that along c is made of +0.0006 from spin–orbit coupling in second variation with smearing, +0.0002 from removing the smearing and −0.0001 from the dipolar fields between the atoms (without a sample's shape). Half the change in each element's spin–orbit energy is Mn +0.0004, Co +0.0001, Ge +0.0001, Si +0.0000. That splits what two elements cause together equally between them, and would add up to the first part if second order were exact.", "Orbital moments are means over a site's atoms, projected on orthogonalised (Löwdin) atomic orbitals, in second variation, and positive where parallel to the atom's spin.", "The anisotropy field 2|K|/M would be 0.0149 T and the hardness 0.08, but no field, magnetic hardness or energy product is given as a value, since K's sign isn't settled.", "The dipolar part is summed over the spin density of the run without spin–orbit coupling. It leaves out each atom's field on itself, taking an atom to be all the points that lie nearest to it.", "In its projected form, r²SCAN sees the spin density only along the direction that is being tested, so a tilt of the spins away from that direction has no exchange field.", "The finest k-mesh has 2,048 points. The directions' energies are summed on it by tetrahedra, which have no smearing but converge more slowly with the k-mesh. The density, the spin and orbital moments and the elements' shares have a Gaussian smearing of 0.1 eV. The PAW data and the cutoff, of 561 eV, are the defaults of the DFT code."]}, "run_times": {"this_property": ["r²SCAN single point (16 atoms, 256 k-points, spin-polarised): 27 s on 8 vCPUs (Intel Xeon).", "NumPy and SciPy, dipolar sum over the spin density: 6 s on 8 vCPUs (Intel Xeon).", "r²SCAN single point with force-theorem magnetic anisotropy, continued from the converged state, 2 runs (16 atoms, 256 k-points, spin-polarised): 1.9 min and 6.3 min (2,048-point k-mesh for the non-self-consistent bands) on 8 vCPUs (Intel Xeon).", "Together these used 70 vCPU-minutes."]}}